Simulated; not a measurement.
{"formula": "InS", "space_group": "Pnnm", "property": "Bader charges", "method": {"name": "r²SCAN, with Bader's analysis of the density", "program": "our DFT code", "known_error": "In our tests on over 100 crystals, our DFT code's and VASP's mean charges of an element differed by 0.01 e in the median, and by about 0.3 e at most, in perchlorates, where our DFT code's match a calculation with all the electrons."}, "notes": ["A Bader charge is not an oxidation state: in a salt it's usually smaller, and in an alloy it also counts how the atoms share the space.", "Our own script averages the atoms' charges, and gives any maximum of the density on a bond between two like atoms of a non-metal or metalloid to those atoms.", "The remaining notes are on the crystal's structure and ground state.", "The gap in r²SCAN is typically 20 to 30% too narrow, by our tests."], "caution": "The crystal's structure or ground state is in some doubt; see the notes after the results.", "structure": {"cell": {"a": 4.706, "b": 10.657, "c": 3.964}, "sites": [["In", "4g", 0.124, 0.1194, 0], ["S", "4g", 0.0419, 0.6552, 0]], "relaxed_in": "r²SCAN", "starting_structure": "a measured one from the Crystallography Open Database"}, "values": {"mean_charges_e": {"In": 0.97, "S": -0.97}, "mean_basin_volumes_Å3": {"In": 22.0, "S": 27.7}}, "ground_state": {"method": "r²SCAN", "program": "our DFT code", "energy_above_hull_meV_per_atom": 0, "magnetic_order": "none"}, "notes_on_the_results": {"notes": ["The remaining notes are on the crystal's structure and ground state.", "Its volume ends 7% larger than in the measured structure from which it began, which is beyond the usual error."]}, "run_times": {"this_property": ["Our DFT code, r²SCAN single point with Bader charges (8 atoms, 192 k-points): 13 s on 4 vCPUs (Intel Xeon)."]}}